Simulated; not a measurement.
{"formula": "HgAs2", "space_group": "C2/m", "property": "one free layer's structure and bands, and the energy to peel it off the crystal", "method": {"name": "r²SCAN+rVV10, with HSE06 for the gap that is marked so", "program": "dft", "known_error": "In our tests its exfoliation energies lay within the wide scatter of measurements for three crystals and 35% under the one measurement for a fourth, the gaps of 11 monolayers were on average a fifth narrower than tunnelling spectra give on a substrate (which itself narrows them), and the ionisation energies of three dichalcogenides were within 0.15 eV of the usual values on a substrate, so that with the narrow gaps their affinities came out 0.4 to 0.6 eV too large, while wide-gap BN's ionisation energy was 1.5 eV too small. Those tests were all without HSE06."}, "notes": ["Those differ slightly, which adds to the error of any difference between the runs, and can by itself fail a check.", "Energies are for each Å² that the layer has in the crystal.", "X lies along the layer's a, and Y along its b.", "The layer's other figures leave out spin–orbit coupling.", "The layer was relaxed with about 14 Å of vacuum between its images, keeping its symmetry, and wasn't tested for distortions or unstable vibrations. Its cell is converged to about 0.3% by its stress, with any steps made between relaxations in fixed cells.", "The space group and the ground state are the bulk crystal's, as are the sizes of the errors in the later notes, though their warnings about the method hold for the layer too."], "caution": "Some of these results are doubtful; see the notes after them.", "values": {"exfoliation_energy_meV_per_Å2": 32.1, "exfoliation_energy_meV_per_atom": 223, "layer_band_gap_eV": 0.3, "layer_gap_is_direct": false, "layer_least_direct_gap_eV": 0.62, "layer_valence_top_at": "a point 0.2 of the way from Γ to X", "layer_conduction_bottom_at": "S", "layer_band_gap_hse06_eV": 0.53, "layer_band_gap_with_spin_orbit_eV": 0.29, "layer_ionisation_energy_eV": 4.93, "layer_electron_affinity_eV": 4.63, "layer_magnetic_order": "none", "layer_thickness_between_outermost_nuclei_Å": 2.6, "layer_strain_when_freed_percent": {"least": -5.3, "greatest": -2.5}, "layer_spacing_in_the_crystal_Å": 3.46, "shortest_contact_between_layers_Å": 3.25}, "structure": {"free_layer": {"layer_group_in_its_standard_setting": "p2/m11", "cell": {"a": 3.541, "b": 10.876, "gamma": 90.0}, "columns": ["element", "x", "y", "height_Å"], "atoms": [["Hg", 0.0, 0.8846, -0.474], ["Hg", 0.0, 0.1154, 0.474], ["As", 0.0, 0.6597, -1.3], ["As", 0.5, 0.3904, -0.321], ["As", 0.5, 0.6096, 0.321], ["As", 0.0, 0.3403, 1.3]], "relaxed_in": "r²SCAN+rVV10"}, "bulk_crystal": {"cell": {"a": 8.097, "b": 3.63, "c": 10.056, "beta": 102.35}, "sites": [["Hg", "4i", 0.1453, 0, 0.0956], ["As", "4i", 0.1367, 0, 0.5847], ["As", "4i", 0.435, 0, 0.2709]], "relaxed_in": "r²SCAN+rVV10", "starting_structure": "a calculated one from the Alexandria database"}}, "ground_state": {"method": "r²SCAN+rVV10", "program": "dft", "energy_above_hull_meV_per_atom": 18, "magnetic_order": "none"}, "notes_on_the_results": {"notes": ["Where the edges lie is less sure than the gap, since other valleys may come close.", "In HSE06, by the DFT code, at the same positions and without spin–orbit coupling, the layer's gap is 0.53 eV, indirect by 0.31 eV. The crystal's gap in HSE06 is zero.", "In the DFT code's r²SCAN+rVV10, the layer's gap is 0.29 eV with spin–orbit coupling and 0.30 eV without.", "The shortest contact between the crystal's layers is Hg–As, which may be partly a chemical bond, unlike those in the van der Waals crystals of our tests."]}, "run_times": {"this_property": ["r²SCAN+rVV10 single point, 8 runs (6 atoms): from 12 s (75 k-points, spin-polarised, cell with vacuum) to 32 s (1,425 k-points) on 16 vCPUs (AMD EPYC), summing to 3.3 min.", "r²SCAN+rVV10 single point, 3 runs (6 atoms, cell with vacuum): from 19 s (20 k-points) to 27 s (27 k-points) on 4 vCPUs (AMD EPYC), summing to 67 s.", "r²SCAN+rVV10 relaxation in a fixed cell, 7 runs (6 atoms, 75 k-points, cell with vacuum): from 11 s (6 steps) to 16 s (5 steps) on 16 vCPUs (AMD EPYC), summing to 98 s.", "r²SCAN+rVV10 single point with band energies, 4 runs (6 atoms, 27 k-points, cell with vacuum): from 11 s (bands at 52 k-points) to 16 s (bands at 81 k-points) on 16 vCPUs (AMD EPYC), summing to 54 s.", "r²SCAN+rVV10 single point with band energies, 2 runs (6 atoms, 27 k-points, bands at 20 k-points, cell with vacuum): 18 to 20 s each on 4 vCPUs (AMD EPYC).", "HSE06 single point with band energies (6 atoms, 24 k-points, bands at 3 k-points, cell with vacuum): 19 s on 32 vCPUs (AMD EPYC).", "HSE06 single point with band energies (6 atoms, 120 k-points, bands at 7 k-points): 1.9 min on 16 vCPUs (AMD EPYC).", "r²SCAN+rVV10+SOC single point with band energies (6 atoms, 20 k-points, bands at 13 k-points, cell with vacuum): 27 s on 16 vCPUs (AMD EPYC).", "Together these used 2.5 vCPU-hours."]}}